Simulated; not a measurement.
{"formula": "Y12Ni6Bi", "space_group": "Im-3", "property": "plasma frequency and Fermi velocity", "method": {"name": "r²SCAN", "program": "The DFT code and BoltzTraP2 26.3.1", "known_error": "In our tests on 28 metals, its plasma frequencies missed the measured ones by 13% in the median and were mostly too high, most of all in the magnets Fe and FeSn, at 1.7 and 2.6 times the measured."}, "notes": ["BoltzTraP2 interpolated the bands from 1471 irreducible k-points. The sums over the Fermi surface are at 300 K, without spin–orbit coupling. The plasma frequency is Drude's, unscreened. All electrons are taken to have one mean free path λ, which isn't calculated. Correlations that make electrons heavier are left out.", "These are the figures of the magnetic order that is given, and can change much with that order."], "caution": "The crystal's structure or ground state is in some doubt; see the notes after the results.", "structure": {"cell": {"a": 9.775}, "sites": [["Y", "24g", 0, 0.1899, 0.3076], ["Ni", "12e", 0.1204, 0, 0.5], ["Bi", "2a", 0, 0, 0]], "relaxed_in": "r²SCAN", "starting_structure": "a calculated one from the Alexandria database"}, "values": {"plasma_frequency_eV": 1.61, "rms_fermi_velocity_1e5_m_per_s": 1.74, "resistivity_times_mean_free_path_1e-16_ohm_m2": 37.9, "spin_polarisation_of_current_percent": 21}, "ground_state": {"method": "r²SCAN", "program": "dft", "energy_above_hull_meV_per_atom": 0, "magnetic_order": "ferromagnetic", "kind_of_order_is_decided_in_this_method": false}, "notes_on_the_results": {"notes": ["The mean plasma frequency is 1.25 eV for the majority spin and 1.01 eV for the minority spin, which add in squares. In these sums the two spins have 0.33 and 0.47 states per eV and atom, with root-mean-square velocities of 2.12 and 1.43 × 10⁵ m/s. With one relaxation time, the current's spin polarisation is 21%, in favour of the majority spin.", "The remaining notes are on the crystal's structure and ground state.", "The magnetic order is undecided, since the lowest states are too close to rank with confidence. DFT often gives a metal weak moments that the real one lacks, so this one's may not be real."]}, "run_times": {"this_property": ["r²SCAN single point with band energies, 15 runs (19 atoms, 6×6×6 k-mesh, spin-polarised): from 24 s (bands at 18 k-points) to 2.4 min (bands at 320 k-points) on 16 vCPUs (AMD EPYC), summing to 20 min.", "BoltzTraP2, band interpolation and Boltzmann transport, 6 runs (19 atoms, 21 bands): from 5 s (18 irreducible k-points) to 31 s (1,471 irreducible k-points) on 4 vCPUs (AMD EPYC), summing to 63 s.", "Together these used 5.4 vCPU-hours."]}}